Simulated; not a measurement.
{"material": "Cu(111) on Ta-ended Ta₂N(0001) (ε-Fe₂N structure)", "family": "metal films on conducting carbides and nitrides", "design": {"metal": "Cu(111)", "substrate": "Ta2N(0001):Ta"}, "interface": "Cu(111) on Ta-ended Ta₂N(0001) (ε-Fe₂N structure)", "metal_structure": "fcc", "model": "A clean film on a clean face, at 0 K. It is strained to a common cell with at least six of its atoms to a layer, and never to a smaller one or a multiple of that, even where the two lattices match, so it usually meets the face at many different sites. The work of adhesion is the work to part them, or twice the metal's surface energy if that is less. The contact angle follows from it by the Young–Dupré equation.", "method": "r²SCAN+rVV10 with PAW at 450 eV, in the DFT code. The learned potential PET-MAD searched for the face's reconstruction and the film's placing, and DFT relaxed the lowest that it found, with the ceramic's lower half held and the film's outer layers rigid. There is no dipole correction. Each material's crystal and surface energy, and an insulator's band edges, were calculated once beforehand, and aren't among this design's timed runs.", "check_against_measurements": {"summary": "The work of adhesion was compared with published wetting, mostly read at second hand (Samsonov 1980, Xiao 1996, Nicholas 1998, Frage 2002, and others). Nearly all is of liquid drops, whose works were divided by 0.78, the median ratio of the liquids' measured tensions to the calculated surface energies. Only six pairs on these crystals were scored, too few for a verdict. Changes between Ag, Cu, Co and Ni on TiN were 0.89 J/m² off, against 1.68 for predicting none. The one change of substrate was 2.7 J/m² off, against a single doubtful angle for Co on ZrN, so the least change is supported only for a change of metal. On TiN and TiC, Ag, Cu, Co and Sn came out 0.5 to 1.2 J/m² too high. Pairs that reacted in the laboratory or were disputed were left out, though some are allowed here, such as Co on TiC. The angle was not scored, and the height is unchecked. Those six are all on the rock salt structure. Two that were found later, Cu on Mo₂C and Ag on Ti₂SnC, were missed by 0.1 and 0.2 J/m². The second was calculated to wet fully, so its value is just twice silver's surface energy. The other structures are unchecked, as are films of Sb, Bi and compounds.", "properties": {"work of adhesion": {"bar": "missed, with an error in a change of 1.30 J/m² where at most 0.45 was allowed, on 4 independent changes where 8 were needed", "least_change_taken_as_resolved": "1.5 J/m²"}}}, "warnings": ["This face's ending names its highest atoms, or an ionic crystal's highest cation, which needn't make up its whole outer plane."], "work_of_adhesion_J_per_m2": 3.71, "work_to_part_J_per_m2": 4.39, "work_to_part_before_sides_relax_J_per_m2": 4.71, "work_to_part_by_PET_MAD_J_per_m2": 3.93, "contact_angle_degrees": 0, "metal_surface_energy_J_per_m2": 1.85, "ceramic_surface_energy_mean_of_both_faces_J_per_m2": 3.24, "first_layer_above_highest_ceramic_atom_angstrom": 2.17, "first_layer_to_nearest_ceramic_atom": {"Cu–Ta": {"least_angstrom": 2.47, "mean_angstrom": 2.6}, "Cu–N": {"least_angstrom": 3.38, "mean_angstrom": 3.93}}, "in_the_top_angstrom_of_a_cell_of_the_bare_face": "3 Ta", "area_angstrom2": 72.4, "film_principal_strains": [0.0072, 0.0072], "angle_as_laid_between_film_shortest_in_plane_bond_and_face_shortest_repeat_degrees": 16.1, "k_mesh": [3, 3, 1], "crystals": ["Ta₂N is indexed in P-31m, with a = 5.279 Å, c = 4.921 Å, as DFT relaxed it. It started from the Materials Project's entry mp-1079438, which PET-MAD relaxed first."], "structure_relaxed_by_PET_MAD": {"cell_angstrom": [[-7.918, 4.572, 0.0], [-7.918, -4.572, 0.0], [0.0, 0.0, 27.753]], "elements": ["Ta", "Ta", "Ta", "Ta", "Ta", "Ta", "Ta", "Ta", "Ta", "N", "N", "N", "Ta", "Ta", "Ta", "Ta", "Ta", "Ta", "Ta", "Ta", "Ta", "N", "N", "N", "N", "N", "N", "Ta", "Ta", "Ta", "Ta", "Ta", "Ta", "Ta", "Ta", "Ta", "N", "N", "N", "Ta", "Ta", "Ta", "Ta", "Ta", "Ta", "Ta", "Ta", "Ta", "N", "N", "N", "N", "N", "N", "Cu", "Cu", "Cu", "Cu", "Cu", "Cu", "Cu", "Cu", "Cu", "Cu", "Cu", "Cu", "Cu", "Cu", "Cu", "Cu", "Cu", "Cu", "Cu", "Cu", "Cu", "Cu", "Cu", "Cu", "Cu", "Cu", "Cu", "Cu", "Cu", "Cu", "Cu", "Cu", "Cu", "Cu", "Cu", "Cu", "Cu", "Cu", "Cu", "Cu", "Cu", "Cu", "Cu", "Cu", "Cu", "Cu", "Cu", "Cu", "Cu", "Cu", "Cu", "Cu"], "positions_angstrom": [[-8.812, -2.97, 13.848], [-11.43, 1.584, 13.783], [-6.179, 1.554, 13.773], [-6.102, -1.577, 13.788], [-8.835, 2.993, 13.817], [-11.47, -1.509, 13.808], [-8.727, 0.013, 13.781], [-3.487, 0.058, 13.787], [-14.029, -0.072, 13.802], [-5.273, 0.001, 12.562], [-15.851, 0.014, 12.632], [-10.544, 0.007, 12.59], [-9.678, -1.514, 11.374], [-4.409, -1.505, 11.348], [-7.054, 3.076, 11.375], [-7.049, -3.065, 11.383], [-9.688, 1.513, 11.351], [-4.407, 1.512, 11.347], [-7.022, 0.001, 11.356], [-1.743, 0.004, 11.383], [-12.296, -0.002, 11.358], [-7.918, -1.528, 10.116], [-2.635, -1.516, 10.114], [-5.287, 3.054, 10.116], [-2.634, 1.526, 10.116], [-5.285, -3.05, 10.117], [-7.915, 1.533, 10.116], [-8.798, -3.048, 8.859], [-11.437, 1.523, 8.859], [-6.158, 1.523, 8.859], [-6.158, -1.523, 8.859], [-8.798, 3.049, 8.859], [-11.437, -1.523, 8.859], [-8.799, -0.0, 8.859], [-3.52, 0.0, 8.859], [-14.078, 0.0, 8.859], [-5.279, -0.0, 7.675], [-7.918, 4.571, 7.675], [-10.558, -0.0, 7.675], [-9.654, -1.565, 6.427], [-4.375, -1.565, 6.427], [-7.015, 3.007, 6.427], [-7.015, -3.008, 6.427], [-9.655, 1.564, 6.427], [-4.376, 1.564, 6.427], [-7.084, -0.0, 6.427], [-1.805, -0.0, 6.427], [-12.363, -0.0, 6.427], [-7.918, -1.524, 5.5], [-10.557, 3.048, 5.5], [-13.197, -1.524, 5.5], [-2.639, 1.524, 5.5], [-13.197, 1.524, 5.5], [-7.918, 1.524, 5.5], [-15.472, 5.748, 16.001], [-17.84, 6.157, 15.998], [-12.367, 2.577, 16.029], [-19.817, 4.655, 15.99], [-15.184, 3.343, 16.049], [-14.237, 1.067, 16.065], [-13.419, 7.372, 16.004], [-17.579, 3.636, 16.01], [-16.651, 1.288, 16.321], [-7.772, 3.636, 16.077], [-19.079, 1.713, 16.034], [-10.292, 3.973, 16.024], [-13.124, 4.853, 15.97], [-14.978, 6.984, 18.135], [-9.462, 3.081, 18.129], [-11.941, 3.86, 18.101], [-11.359, 1.39, 18.099], [-14.418, 4.557, 18.111], [-13.788, 2.161, 18.165], [-21.125, 4.223, 18.102], [-16.853, 5.192, 18.092], [-16.274, 2.791, 18.197], [-15.572, 0.315, 18.224], [-18.748, 3.459, 18.125], [-10.167, 5.549, 18.208], [-12.595, 6.282, 18.113], [-6.687, 3.83, 20.197], [-9.124, 4.534, 20.197], [-11.56, 5.237, 20.197], [-10.951, 2.775, 20.197], [-13.997, 5.94, 20.197], [-13.388, 3.479, 20.197], [-12.778, 1.017, 20.197], [-16.433, 6.644, 20.197], [-15.824, 4.182, 20.197], [-15.215, 1.72, 20.197], [-18.26, 4.885, 20.197], [-17.651, 2.424, 20.197], [-20.088, 3.127, 20.197], [-15.418, 5.589, 22.253], [-17.854, 6.292, 22.253], [-12.372, 2.424, 22.253], [-19.682, 4.534, 22.253], [-14.809, 3.127, 22.253], [-14.2, 0.665, 22.253], [-13.591, 7.347, 22.253], [-17.245, 3.83, 22.253], [-16.636, 1.369, 22.253], [-8.109, 3.479, 22.253], [-19.072, 2.072, 22.253], [-10.545, 4.182, 22.253], [-12.981, 4.885, 22.253]]}, "structure_relaxed_by_DFT": {"cell_angstrom": [[-7.918, 4.572, 0.0], [-7.918, -4.572, 0.0], [0.0, 0.0, 27.753]], "elements": ["Ta", "Ta", "Ta", "Ta", "Ta", "Ta", "Ta", "Ta", "Ta", "N", "N", "N", "Ta", "Ta", "Ta", "Ta", "Ta", "Ta", "Ta", "Ta", "Ta", "N", "N", "N", "N", "N", "N", "Ta", "Ta", "Ta", "Ta", "Ta", "Ta", "Ta", "Ta", "Ta", "N", "N", "N", "Ta", "Ta", "Ta", "Ta", "Ta", "Ta", "Ta", "Ta", "Ta", "N", "N", "N", "N", "N", "N", "Cu", "Cu", "Cu", "Cu", "Cu", "Cu", "Cu", "Cu", "Cu", "Cu", "Cu", "Cu", "Cu", "Cu", "Cu", "Cu", "Cu", "Cu", "Cu", "Cu", "Cu", "Cu", "Cu", "Cu", "Cu", "Cu", "Cu", "Cu", "Cu", "Cu", "Cu", "Cu", "Cu", "Cu", "Cu", "Cu", "Cu", "Cu", "Cu", "Cu", "Cu", "Cu", "Cu", "Cu", "Cu", "Cu", "Cu", "Cu", "Cu", "Cu", "Cu", "Cu"], "positions_angstrom": [[-8.846, -2.972, 13.824], [-11.438, 1.585, 13.759], [-6.184, 1.556, 13.756], [-6.089, -1.622, 13.757], [-8.84, 2.95, 13.764], [-11.483, -1.535, 13.78], [-8.698, -0.008, 13.748], [-3.478, 0.047, 13.766], [-14.016, -0.089, 13.771], [-5.277, -0.004, 12.56], [-15.846, 0.002, 12.619], [-10.544, -0.004, 12.59], [-9.676, -1.527, 11.368], [-4.4, -1.518, 11.344], [-7.045, 3.056, 11.358], [-7.044, -3.054, 11.38], [-9.68, 1.515, 11.353], [-4.401, 1.524, 11.353], [-7.033, -0.0, 11.356], [-1.754, 0.001, 11.374], [-12.314, -0.001, 11.364], [-7.919, -1.529, 10.119], [-2.634, -1.522, 10.114], [-5.278, 3.051, 10.116], [-2.636, 1.523, 10.118], [-5.285, -3.052, 10.118], [-7.917, 1.523, 10.115], [-8.798, -3.048, 8.859], [-11.437, 1.523, 8.859], [-6.158, 1.523, 8.859], [-6.158, -1.523, 8.859], [-8.798, 3.049, 8.859], [-11.437, -1.523, 8.859], [-8.799, 0.0, 8.859], [-3.52, 0.0, 8.859], [-14.078, 0.0, 8.859], [-5.279, -0.0, 7.675], [-7.918, 4.571, 7.675], [-10.558, -0.0, 7.675], [-9.654, -1.565, 6.427], [-4.375, -1.565, 6.427], [-7.015, 3.007, 6.427], [-7.015, -3.008, 6.427], [-9.655, 1.564, 6.427], [-4.376, 1.564, 6.427], [-7.084, -0.0, 6.427], [-1.805, -0.0, 6.427], [-12.363, -0.0, 6.427], [-7.918, -1.524, 5.5], [-10.557, 3.048, 5.5], [-13.197, -1.524, 5.5], [-2.639, 1.524, 5.5], [-13.197, 1.524, 5.5], [-7.918, 1.524, 5.5], [-15.481, 5.748, 15.971], [-17.847, 6.157, 15.934], [-12.371, 2.591, 15.976], [-19.819, 4.654, 15.931], [-15.157, 3.331, 16.011], [-14.227, 1.033, 16.028], [-13.42, 7.375, 15.972], [-17.566, 3.635, 15.953], [-16.639, 1.312, 16.274], [-7.782, 3.632, 16.009], [-19.078, 1.711, 16.006], [-10.273, 3.982, 15.985], [-13.136, 4.857, 15.924], [-14.982, 6.997, 18.07], [-9.462, 3.082, 18.073], [-11.937, 3.872, 18.035], [-11.367, 1.4, 18.038], [-14.422, 4.567, 18.055], [-13.796, 2.176, 18.096], [-21.131, 4.237, 18.045], [-16.868, 5.197, 18.031], [-16.283, 2.805, 18.14], [-15.577, 0.321, 18.156], [-18.755, 3.47, 18.054], [-10.16, 5.554, 18.149], [-12.596, 6.289, 18.06], [-6.693, 3.84, 20.122], [-9.13, 4.543, 20.122], [-11.566, 5.246, 20.122], [-10.957, 2.785, 20.122], [-14.003, 5.95, 20.122], [-13.394, 3.488, 20.122], [-12.784, 1.026, 20.122], [-16.439, 6.653, 20.122], [-15.83, 4.192, 20.122], [-15.221, 1.73, 20.122], [-18.266, 4.895, 20.122], [-17.657, 2.433, 20.122], [-20.094, 3.136, 20.122], [-15.424, 5.598, 22.178], [-17.86, 6.302, 22.178], [-12.378, 2.433, 22.178], [-19.688, 4.543, 22.178], [-14.815, 3.136, 22.178], [-14.206, 0.675, 22.178], [-13.597, 7.356, 22.178], [-17.251, 3.84, 22.178], [-16.642, 1.378, 22.178], [-8.115, 3.488, 22.178], [-19.078, 2.082, 22.178], [-10.551, 4.192, 22.178], [-12.987, 4.895, 22.178]]}, "work_of_adhesion_is_capped": "The calculated work to part is larger than the metal's own work of cohesion, so the work of adhesion is the latter. The work to part is the interface's, and a margin of under about 0.1 J/m² doesn't settle which would break first.", "run_times": ["search of a film's placings with PET-MAD (106 atoms): 85 s on 16 vCPUs (AMD EPYC).", "r²SCAN+rVV10 relaxation of a slab, 5 runs (52 to 106 atoms): 39 to 429 s each on 16 vCPUs (AMD EPYC)."]}